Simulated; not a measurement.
{"formula": "CdMnPa2O8", "space_group": "C2", "property": "Bader charges", "method": {"name": "r²SCAN, with Bader's analysis of the density", "program": "our DFT code", "known_error": "In our tests on over 100 crystals, our DFT code's and VASP's mean charges of an element differed by 0.01 e in the median, and by about 0.3 e at most, in perchlorates, where our DFT code's match a calculation with all the electrons."}, "notes": ["Sites are numbered by element in the order of the structure's list, and are given only where an element's atoms differ by 0.05 e or more.", "A Bader charge is not an oxidation state: in a salt it's usually smaller, and in an alloy it also counts how the atoms share the space.", "Our own script averages the atoms' charges, and gives any maximum of the density on a bond between two like atoms of a non-metal or metalloid to those atoms.", "The values leave out spin–orbit coupling.", "The remaining notes are on the crystal's structure and ground state.", "Few compounds of Pa have been made, so a missing competing phase is likelier than usual.", "r²SCAN can choose the wrong magnetic order, or give one to a crystal that really has none."], "caution": "The crystal's structure or ground state is in some doubt; see the notes after the results.", "values": {"mean_charges_e": {"Cd": 1.38, "Mn": 1.97, "Pa": 3.01, "O": -1.17}, "charges_of_unlike_sites_e": {"O1": -1.18, "O2": -1.18, "O3": -1.11, "O4": -1.22}, "mean_basin_volumes_Å3": {"Cd": 13.7, "Mn": 7.3, "Pa": 15.0, "O": 12.2}}, "structure": {"cell": {"a": 6.894, "b": 10.922, "c": 5.23, "beta": 131.01}, "sites": [["Cd", "2a", 0, 0, 0], ["Mn", "2b", 0, 0.6982, 0.5], ["Pa", "2a", 0, 0.4874, 0], ["Pa", "2b", 0, 0.2407, 0.5], ["O", "4c", 0.1857, 0.3913, 0.8663], ["O", "4c", 0.2151, 0.6518, 0.9695], ["O", "4c", 0.2195, 0.8141, 0.555], ["O", "4c", 0.2483, 0.5866, 0.4919]], "relaxed_in": "r²SCAN", "starting_structure": "a calculated one from the Alexandria database"}, "ground_state": {"method": "r²SCAN", "program": "our DFT code", "energy_above_hull_meV_per_atom": 106, "magnetic_order": "antiferromagnetic"}, "notes_on_the_results": {"notes": ["The remaining notes are on the crystal's structure and ground state.", "The crystal's relaxation began in space group I-4 with 12 atoms in the primitive cell, and didn't keep that symmetry.", "Without a U, the gap in r²SCAN of a compound with moments on an open d shell can be several times too narrow."]}, "run_times": {"this_property": ["Our DFT code, r²SCAN single point with Bader charges (24 atoms, 144 k-points, spin-polarised): 80 s on 16 vCPUs (Intel Xeon)."]}}